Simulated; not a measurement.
{"formula": "Th3Am2O9", "space_group": "I-4m2", "property": "magnetic ground state among collinear orders", "method": {"name": "r²SCAN", "program": "dft", "known_error": "On compounds of Ce, Yb and the actinides in our tests, it told rightly whether a magnet has a net moment or is an antiferromagnet in 29 of 41, and gave moments to 30 of 43 that have no magnetic order."}, "notes": ["The moments are spins alone, and a site's is that within a sphere whose radius is about 0.4 of its atom's shortest bond.", "A label such as O1 counts that element's sites, in the structure's order.", "The values with spin–orbit coupling rest on a further run, with no atom moved and the spins started along c. All the others leave it out.", "Nearly all the compounds of Am from which the hull is built are copies of like elements' compounds, so a missing competing phase is likelier than usual.", "A partly filled 5f shell has several states in r²SCAN, and a calculation can end in one that is up to 0.1 eV per atom above the lowest, with another gap and another ranking of the magnetic orders. In our tests against measurement, r²SCAN bound trivalent americium too weakly, by about 0.8 eV for each Am atom, and tetravalent by 0.4. So it can make americium divalent where it really isn't.", "The moments on americium are the spins alone, without the orbital moment. In trivalent americium, the usual kind, the orbital moment cancels the spin, so americium may really have no moment.", "r²SCAN puts the filled 5f levels of americium too high and the empty ones too low, so the real gap may be much wider than r²SCAN's, as it was by 1.5 to 2 eV in our tests of three dioxides.", "With spin–orbit coupling a gap in r²SCAN is usually too narrow, so it needn't be nearer the real one than the gap without."], "caution": "Some of these results are doubtful; see the notes after them.", "structure": {"cell": {"a": 3.943, "c": 27.722}, "sites": [["Th", "2a", 0, 0, 0], ["Th", "4e", 0, 0, 0.3986], ["Am", "4e", 0, 0, 0.197], ["O", "2c", 0, 0.5, 0.25], ["O", "4f", 0, 0.5, 0.0486], ["O", "4f", 0, 0.5, 0.1486], ["O", "4f", 0, 0.5, 0.5528], ["O", "4f", 0, 0.5, 0.6556]], "relaxed_in": "r²SCAN", "starting_structure": "a guess, made by putting other elements into another crystal's structure, with its cell estimated from like compounds, by learned potentials and a fit to DFT's volumes"}, "values": {"magnetic_order": "ferromagnetic", "kind_of_order_is_decided_in_this_method": false, "net_moment_μB_per_formula_unit": 12.0, "magnetisation_T": 0.65, "site_moments_μB": {"Am": 5.32, "O1": -0.08}, "with_spin_orbit": {"sizes_of_spin_moments_μB": {"Am": 5.14}, "net_spin_moment_μB_per_formula_unit": 11.68}, "without_it_on_the_same_k_points": {"sizes_of_spin_moments_μB": {"Am": 5.32}, "net_spin_moment_μB_per_formula_unit": 12.0}, "list_of_orders": [{"order": "parallel spins", "energy_meV_per_magnetic_atom": 0}, {"order": "spins opposed in none of the Am–Am pairs at 3.94 Å, none at 4.05 Å and all at 10.92 Å", "energy_meV_per_magnetic_atom": 0.0}, {"order": "spins opposed in 1/4 of the Am–Am pairs at 3.94 Å, 1/4 at 4.05 Å and all at 10.92 Å", "energy_meV_per_magnetic_atom": 3.7}, {"order": "spins opposed in none of the Am–Am pairs at 3.94 Å, all at 4.05 Å and all at 10.92 Å", "energy_meV_per_magnetic_atom": 5.7}, {"order": "spins opposed in all of the Am–Am pairs at 3.94 Å, half at 4.05 Å and all at 10.92 Å", "energy_meV_per_magnetic_atom": 15.1}]}, "ground_state": {"method": "r²SCAN", "program": "dft", "energy_above_hull_meV_per_atom": 48}, "notes_on_the_results": {"notes": ["By their coarse meshes of k-points, the list's energies can be several meV off.", "The magnetic order is undecided, since the lowest states are too close to rank with confidence. One of them has opposed spins and no net moment, and the values are for another.", "This is the lowest state found from nine collinear starts. The list's distances and energies, per Am, are from rougher runs with fewer k-points, on the structure relaxed from parallel spins. With the full k-points, and relaxed only where that promised a gain, the best other state lies within 0.1 meV per Am of it. The list leaves out further states, from +5.7 up."]}}